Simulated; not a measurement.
{"formula": "Nd2RuOsP2O2", "space_group": "P-4m2", "property": "band gap", "method": {"name": "HSE06, without phonons or spin–orbit coupling", "program": "our DFT code", "known_error": "In our tests HSE06 closed several narrow gaps, of up to 0.3 eV, and an optical one of 0.75 eV. A zero can also be false where the real crystal has a lower symmetry."}, "notes": ["The calculation keeps the crystal's symmetry, so it could miss a gap that needs orbitals or charges to order, or atoms to pair.", "The remaining notes are on the crystal's structure and ground state.", "Nd is calculated as trivalent, with its 4f electrons held in the core, so their moment and levels are left out. Its PAW file is pslibrary's, regenerated with an added f projector that was set by agreement with VASP.", "The ground state's values with spin–orbit coupling are our DFT code's without it, plus the changes that VASP finds in r²SCAN, since our DFT code can't add it with our PAW files that hold 4f electrons in the core."], "values": {"band_gap_eV": 0.0}, "structure": {"cell": {"a": 4.028, "c": 8.291}, "sites": [["Nd", "2g", 0, 0.5, 0.3577], ["Ru", "1a", 0, 0, 0], ["Os", "1b", 0.5, 0.5, 0], ["P", "2g", 0, 0.5, 0.8588], ["O", "1c", 0.5, 0.5, 0.5], ["O", "1d", 0, 0, 0.5]], "relaxed_in": "r²SCAN", "starting_structure": "a calculated one from the Open Quantum Materials Database"}, "ground_state": {"method": "r²SCAN", "program": "our DFT code", "energy_above_hull_meV_per_atom": 0, "band_gap_eV": 0.0, "band_gap_with_spin_orbit_eV": 0.0, "magnetic_order_without_4f_moments": "none"}, "run_times": {"this_property": ["Our DFT code, HSE06 single point with band energies (8 atoms, 128 k-points, bands at 2 k-points): 98 s on 16 vCPUs (Intel Xeon).", "Our DFT code, HSE06 single point (8 atoms, 128 k-points): 32 s on 16 vCPUs (Intel Xeon).", "Together these used 35 vCPU-minutes."]}}